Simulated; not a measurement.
{"formula": "SrPdSn", "space_group": "C2/m", "property": "optical response and colour of a metal", "method": {"name": "r²SCAN", "program": "dft", "known_error": "In our tests on 21 metals, its reflectance near 633 nm missed the measured one by 4 percentage points in the median, but by 19 to 28 in copper, TiN and AuAl₂, and in an earlier test by 38 in VN."}, "notes": ["The spectrum is that of independent particles, without local fields or spin–orbit coupling. The free electrons' damping isn't calculated, but taken as 0.1 eV. The transitions between bands are smeared by 0.1 eV, and their lifetimes, which would smooth peaks and dips, are left out.", "A reflectance is a flat surface's at normal incidence, and the colour is that of its mirror reflection in daylight. They and ε are means over polarisations. The film is free-standing and has that mean ε, and the sunlight is AM1.5G. The sphere is far smaller than the wavelength, and a value for a range is a mean over photon energy.", "The lowest plasmon is taken as the first energy at which ε₁ rises through zero with an ε₂ under 2, or under 5 if that zero is sharp. The strongest peak of energy loss can lie far higher. Over 8 eV ε₁ often grazes zero, so the plasmon can be many eV wide, and another zero could have counted. Its energy hasn't been tested against measurement."], "values": {"unscreened_plasma_energy_of_free_electrons_eV": 3.61, "least_unscreened_plasma_energy_over_polarisations_eV": 2.4, "polarisation_of_plasmon_and_onset": "in the direction in which the crystal conducts best", "lowest_plasmon_eV": 11.26, "interband_onset_eV": null, "reflectance_percent": {"450 nm": 41, "550 nm": 51, "633 nm": 57, "650 nm": 58}, "permittivity_at_633_nm": {"ε1": -5.1, "ε2": 12}, "interband_ε2": {"0.5 eV": 24, "0.75 eV": 28, "1 eV": 30, "1.25 eV": 27, "1.5 eV": 19, "2 eV": 11, "3 eV": 6.3, "5 eV": 6.3}, "plasmonic_quality_−ε1/ε2_at_633_nm": 0.43, "colour_CIELAB": {"L*": 77, "a*": -1, "b*": 11, "C*": 11}, "sunlight_absorbed_by_an_opaque_piece_percent": 45, "daylight_through_a_10_nm_film_percent": 39, "width_of_hyperbolic_range_eV": 0.0, "absorption_of_a_small_sphere_in_water_um2_per_um3": {"400 to 700 nm": 29, "700 to 1350 nm": 5.8}, "mean_interband_ε2_from_800_to_2500_nm": 26}, "structure": {"cell": {"a": 12.043, "b": 4.701, "c": 5.741, "beta": 99.6}, "sites": [["Sr", "4i", 0.1185, 0, 0.3216], ["Pd", "4i", 0.2025, 0, 0.8656], ["Sn", "4i", 0.4027, 0, 0.1713]], "relaxed_in": "r²SCAN", "starting_structure": "a calculated one from the Alexandria database"}, "ground_state": {"method": "r²SCAN", "program": "dft", "energy_above_hull_meV_per_atom": 21, "magnetic_order": "none"}, "notes_on_the_results": {"notes": ["The free electrons' plasma energy is 3.61 eV (4.4 along b, 3.8 along a and 2.4 perpendicular to the ab plane). The plasmon is given for light polarised in the direction in which the crystal conducts best. That polarisation's ε₁ first rises through zero at 2.83 eV, but with an ε₂ of 5.3 that is too damped to count as a plasmon. The lowest zero that is sharp, or has little loss, is the plasmon at 11.26 eV.", "Up to 8 eV, the mean ε₂ of the transitions between bands has a local peak of 30 at 1.0 eV. For light polarised in the direction in which the crystal conducts best, the ε₂ of the transitions between bands is already over 1 at 0.3 eV, the lowest energy that is looked at, so no onset is given. A clear window, in which it stays under 1 just above the plasmon, is looked for only where the plasmon lies under 5 eV.", "At 633 nm, depending on the polarisation, the reflectance runs from 53 to 60%, a contrast of 7 points.", "The absorption of a small sphere of it in water has no strong, clear peak between 0.5 and 5 eV, but rises to 77 μm² per μm³ by 5 eV. The sphere's plasmon needs ε₁ near −3.5 and a small ε₂.", "From 0.43 eV to 1.76 eV, ε₁ is negative for one polarisation and positive for another, and that is the widest of several such stretches. But to count as hyperbolic it has to be larger in size than ε₂ in both, and no such range is 0.05 eV wide. Within that stretch it comes nearest at 0.55 eV, where ε is −33 + 40i along b and 13 + 15i perpendicular to the ab plane.", "The remaining notes are on the crystal's structure and ground state.", "The crystal lies 21 meV per atom above another structure of this formula, one from Alexandria in space group P2_1/c."]}, "run_times": {"this_property": ["r²SCAN single point with independent-particle optics (6 atoms, 420 k-points, 210-point k-mesh for the optics, 108 bands, k·p interpolation between the k-points): 98 s on 4 vCPUs (Intel Xeon)."]}}